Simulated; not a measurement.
{"formula": "AuAlTe2", "space_group": "Pccm", "property": "orbital make-up of the electronic states", "method": {"name": "r²SCAN+rVV10, with Löwdin's projections of the states", "program": "our DFT code", "known_error": "In our tests on 61 crystals, our DFT code and VASP agreed within 0.05 eV on a centre and 1 point on a share nine times in ten, but another choice of orbitals often changes a share by 10 to 60% of itself, and typically moves a centre by 0.1 eV, or by 0.3 for an early metal's d and 0.7 for a metal's p."}, "notes": ["Our DFT code projects the states on free atoms' orbitals, made orthogonal by Löwdin's method, and our own script averages over energy, so counts and shares are approximate.", "A shell's centre is the mean energy of the middle 80% of its filled states, over all its element's atoms, and its marks are the means around their 10% and 90% points. Its count includes its share of the bonds, so a formally empty shell has one too.", "Energies are from the valence-band top, and states are counted down to −12 eV, or −17 for Al 3p, Te 5s and Te 5p. A shell may have gaps between its marks, so its centre is a mean and needn't be a level. Weight in a distant band can pull a mark far out, and the centre too.", "The shares of the highest filled and the lowest empty state are means over any states that are degenerate with them. Those within 0.3 eV can differ, since a flatter band nearby can outweigh that state.", "These states are calculated without spin–orbit coupling, which would split Au 5d and Te 5p.", "The remaining notes are on the crystal's structure and ground state.", "Without spin–orbit coupling, a narrow gap in r²SCAN+rVV10 of a compound of Sb, Te, Hg or Tl can be too wide as well as too narrow.", "With spin–orbit coupling a gap in r²SCAN+rVV10 is usually too narrow, so it needn't be nearer the real one than the gap without."], "caution": "Some of these results are doubtful; see the notes after them.", "structure": {"cell": {"a": 5.292, "b": 7.152, "c": 6.552}, "sites": [["Au", "2a", 0, 0, 0], ["Al", "2g", 0, 0.5, 0.25], ["Te", "4q", 0.2814, 0.2955, 0]], "relaxed_in": "r²SCAN+rVV10", "starting_structure": "a calculated one from the Alexandria database"}, "values": {"filled_shells": {"Au 5d": {"electrons_per_atom": 9.8, "centre_eV": -3.11, "lower_mark_eV": -4.5, "upper_mark_eV": -1.9}, "Al 3p": {"electrons_per_atom": 1.8, "centre_eV": null, "lower_mark_eV": null, "upper_mark_eV": -1.4}, "Te 5s": {"electrons_per_atom": 1.7, "centre_eV": -11.07, "lower_mark_eV": -12.1, "upper_mark_eV": -5.9}, "Te 5p": {"electrons_per_atom": 4.4, "centre_eV": -2.7, "lower_mark_eV": -5.3, "upper_mark_eV": -1.0}}, "shares_within_0.3_eV_of_the_valence_band_top_percent": {"Te 5p": 50, "Au 5d": 27, "Al 3p": 1, "Te 5s": 1, "the rest": 21}, "shares_within_0.3_eV_of_the_conduction_band_bottom_percent": {"Te 5p": 31, "Al 3p": 4, "Au 5d": 1, "Te 5s": 1, "the rest": 64}, "shares_of_the_highest_filled_state_percent": {"Te 5p": 49, "Au 5d": 28, "Te 5s": 1, "the rest": 22}, "shares_of_the_lowest_empty_state_percent": {"Te 5p": 31, "the rest": 69}}, "ground_state": {"method": "r²SCAN+rVV10", "program": "our DFT code", "energy_above_hull_meV_per_atom": 32, "magnetic_order": "none"}, "notes_on_the_results": {"notes": ["Part of Al 3p lies far down, among the s bands, which pull its lower mark down to −11.5 eV, and can pull its centre too, which comes out at −5.06 eV, so neither is given as a value.", "The rest of the states lies in shells that aren't named, such as most elements' outer s, or in no orbital, as between the atoms. At the conduction-band bottom it is so large that the named shells are a poor description. Most metals' empty p shells aren't projected on, so their neighbours' counts and shares take in part of that weight.", "The remaining notes are on the crystal's structure and ground state.", "Another structure of this formula, one from OQMD in space group Ibam, lies 24 meV per atom below the crystal."]}, "run_times": {"this_property": ["Our DFT code, r²SCAN+rVV10 single point with density of states (8 atoms, 80 k-points, 792-point k-mesh for the density of states): 17 s on 16 vCPUs (AMD EPYC)."]}}